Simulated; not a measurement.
{"formula": "MgGaAlS4", "space_group": "I-4", "property": "large polarons", "method": {"name": "r²SCAN, by Fröhlich's model and Feynman's solution of it, from the band masses, the Born charges and the vibrations at Γ", "program": "dft", "known_error": "In our tests on six simple semiconductors and halides, the electrons' coupling lay within 20% of the value that follows from measurements in five (listed by Devreese, arXiv:cond-mat/0004497) and was half of it in CuCl (whose measured phonon we took from memory), and holes, edges of d or f bands and compounds of Pb, Bi or Po weren't tested."}, "notes": ["Masses are in electron masses, at the polar phonons' energy from each band edge, and α is the Fröhlich coupling. The model leaves out short-range forces, which can trap a carrier whatever its α.", "Here k is in the reciprocal vectors of the cell that is given.", "The remaining notes are on the crystal's structure and ground state.", "The gap in r²SCAN is typically 20 to 30% too narrow, by our tests."], "values": {"electron_frohlich_coupling": 0.852, "electron_polaron_binding_meV": 40, "electron_polaron_mass_m_e": 0.41, "hole_frohlich_coupling": null, "hole_polaron_binding_meV": null, "hole_polaron_mass_m_e": null, "mean_longitudinal_polar_phonon_meV": 47}, "structure": {"cell": {"a": 5.52, "c": 10.179}, "sites": [["Mg", "2a", 0, 0, 0], ["Ga", "2b", 0, 0, 0.5], ["Al", "2c", 0, 0.5, 0.25], ["S", "8g", 0.2314, 0.242, 0.3676]], "relaxed_in": "r²SCAN", "starting_structure": "a calculated one, made by putting other elements into a structure from the Materials Project or the Crystallography Open Database and relaxing it with the learned potential PET-OMat"}, "ground_state": {"method": "r²SCAN", "program": "dft", "energy_above_hull_meV_per_atom": 8, "magnetic_order": "none"}, "notes_on_the_results": {"notes": ["ε∞ is 4.51 and ε₀ is 7.26, and 1/ε∞ − 1/ε₀, as a mean over directions, is 0.0840. The longitudinal polar modes that screen most lie between 21 and 61 meV.", "Electrons, at Γ: the conductivity mass is 0.35, and α uses ⟨√m⟩² = 0.34. Summed over the polar modes, α is 0.85, and with a mean phonon of 47 meV the length √(ħ/2mω) is 15.4 Å. The polaron is bound by 40.5 meV, and its mass is 0.41.", "Holes, at the zone-boundary point k = (0.5, 0.5, 0): the conductivity mass is 2.7, and α uses ⟨√m⟩² = 2.4. Summed over the polar modes, α is 2.27, and with a mean phonon of 47 meV the length √(ħ/2mω) is 5.8 Å. The polaron is bound by 109 meV, and its mass is 4.9. With the band's anisotropy, the coupling adds to the polaron's mass, to first order, as α = 2.86 would in a round band. By direction and band, the masses run from about 1.3 to 23 or more, so one mass stands for them only roughly. So heavy a carrier, with so short a length, may really be a small polaron, which this model doesn't describe. The conductivity mass and the polaron's mass are unsure, since they depend on how the band is interpolated and averaged between the calculated directions. The band is no ellipsoid, and by a rough estimate its warping could change the polaron's mass by over a fifth. None of these numbers for the holes counts as a value, since in some directions their band turns back short of the energy at which its mass is fitted, so that the fitted masses jump from one direction to the next, and since in r²SCAN another valley at a point near k = (0.06, 0.53, 0), or a flat stretch of the band, lies within 0.05 eV of their edge, and the model leaves that out.", "Each band within 0.12 eV of an edge is calculated out to 0.4 Å⁻¹ from it, and interpolated smoothly between the calculated directions. The conductivity mass is from the carriers' mean squared speed in those bands, by Boltzmann's weights. Their kT is set to two fifths of the phonons' energy, so that a parabolic band's current would be carried at that energy.", "For the coupling and the range of masses, a band is taken as a parabola in each direction, which understates α and the polaron's mass where it flattens further out. Where it doesn't reach the phonons' energy, the parabola is fitted where it comes nearest to that, and is rough. In the coupling, a split-off band counts by its Boltzmann factor at 300 K, or is left out if it's over 0.04 eV away and flat in some direction. A polaron's mass is the conductivity mass times the factor that Feynman's whole solution gives for the ellipsoid that best fits its band."]}, "run_times": {"this_property": ["r²SCAN DFPT Γ-point phonons, permittivity and Born charges with their ground state (7 atoms, 4×4×4 k-mesh, further k-points of its own for the field's response): 18 s on 16 vCPUs (AMD EPYC).", "r²SCAN single point with band energies, 4 runs (7 atoms, 4×4×4 k-mesh): from 6 s (bands at 15 k-points) to 13 s (bands at 91 k-points) on 4 vCPUs (AMD EPYC), summing to 39 s.", "Together these used 7.4 vCPU-minutes."]}}